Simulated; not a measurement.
{"formula": "Y5Cu4Al", "space_group": "P4/mmm", "property": "orbital make-up of the electronic states", "method": {"name": "r²SCAN, with Löwdin's projections of the states", "program": "our DFT code", "known_error": "In our tests on 61 crystals, our DFT code and VASP agreed within 0.05 eV on a centre and 1 point on a share nine times in ten, but another choice of orbitals often changes a share by 10 to 60% of itself, and typically moves a centre by 0.1 eV, or by 0.3 for an early metal's d and 0.7 for a metal's p."}, "notes": ["Our DFT code projects the states on free atoms' orbitals, made orthogonal by Löwdin's method, and our own script averages over energy, so counts and shares are approximate.", "A shell's centre is the mean energy of the middle 80% of its filled states, over all its element's atoms, and its marks are the means around their 10% and 90% points. Its count includes its share of the bonds, so a formally empty shell has one too.", "Energies are from the Fermi level, and states are counted down to −12 eV, or −17 for Y 4d and Al 3p. A shell may have gaps between its marks, so its centre is a mean and needn't be a level. Weight in a distant band can pull a mark far out, and the centre too.", "Densities of states are of both spins, and are converged to about 5%, except beside narrow peaks and in dips. Those at the Fermi level are averaged over about 0.1 eV, so beside a steep edge they take in its tail.", "The rest of the states lies in shells that aren't named, such as most elements' outer s, or in no orbital, as between the atoms. Most metals' empty p shells aren't projected on, so their neighbours' counts and shares take in part of that weight.", "The d shell of Y is wide enough to take in part of the neighbours' states, so its weight in the filled states and at the Fermi level can be too high."], "values": {"filled_shells": {"Y 4d": {"electrons_per_atom": 2.2, "centre_eV": -1.98, "lower_mark_eV": -4.2, "upper_mark_eV": -0.3}, "Cu 3d": {"electrons_per_atom": 9.7, "centre_eV": -3.15, "lower_mark_eV": -3.5, "upper_mark_eV": -2.7}, "Al 3p": {"electrons_per_atom": 2.3, "centre_eV": -2.0, "lower_mark_eV": -4.7, "upper_mark_eV": -0.6}}, "states_at_the_fermi_level_per_eV_per_atom": 0.63, "mean_states_per_eV_per_atom_in_ranges_from_the_fermi_level": {"−1.5 to 0 eV": 0.61, "−0.3 to 0 eV": 0.6, "0 to 0.3 eV": 0.57, "0 to 1.5 eV": 0.69}, "shares_at_the_fermi_level_percent": {"Y 4d": 66, "Cu 3d": 6, "Al 3p": 6, "the rest": 22}, "states_at_the_fermi_level_per_eV_per_atom_of_its_element": {"Y 4d": 0.82, "Cu 3d": 0.1, "Al 3p": 0.36}}, "structure": {"cell": {"a": 3.474, "c": 17.68}, "sites": [["Y", "1a", 0, 0, 0], ["Y", "2g", 0, 0, 0.196], ["Y", "2g", 0, 0, 0.3912], ["Cu", "2h", 0.5, 0.5, 0.0965], ["Cu", "2h", 0.5, 0.5, 0.2953], ["Al", "1d", 0.5, 0.5, 0.5]], "relaxed_in": "r²SCAN", "starting_structure": "a calculated one from the Alexandria database"}, "ground_state": {"method": "r²SCAN", "program": "our DFT code", "energy_above_hull_meV_per_atom": 28, "magnetic_order": "none"}, "notes_on_the_results": {"notes": ["Within 1.5 eV of the Fermi level the density of states, per eV and atom and averaged over about 0.1 eV, is highest (1.38) at +0.65 eV. It stays above half of that from +0.33 to +0.88 eV. Within 1.5 eV of the Fermi level it is lowest (0.30) at +1.15 eV."]}, "run_times": {"this_property": ["Our DFT code, r²SCAN single point with density of states (10 atoms, 300 k-points, 1,444-point k-mesh for the density of states): 16 s on 16 vCPUs (AMD EPYC)."]}}